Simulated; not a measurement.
{"material": "amorphous Y₀.₇Ta₀.₃O₁.₃₁N₀.₃₃ on monolayer MoS₂", "family": "amorphous insulators on monolayer channels", "design": {"channel": "MoS2", "host": "Y", "guest": "Ta", "share": 0.3, "nitrogen": 0.2}, "what": "band alignment of amorphous Y₀.₇Ta₀.₃O₁.₃₁N₀.₃₃ and monolayer MoS₂, as the mean of 12 stacks", "method": "A stack is periodic, with one perfect trigonal prismatic sheet of 12 formula units between the two faces of a film of the insulator. The film was melted and quenched alone by the learned potential PET-MAD, with every mass set to 25 u, and four hydrogens on each face, which extra anions balance (two H₂O in an oxide). Restraints kept it within 21 Å, the anions apart, and each hydrogen on an anion near its face. That potential, with D3's dispersion, laid the sheet on the film and set the stack's height. Then r²SCAN+rVV10 relaxed its atoms for up to about eight steps at Γ, and r²SCAN at one other k-point lined up the sheet and the film's middle by the potentials at their atoms. The insulator's edges are medians over 5 cells of the glass alone, which PET-MAD quenched and r²SCAN relaxed. They are from PBE0 with 1/ε∞ of exact exchange, in one snapshot of PET-MAD's zero-point and 300 K vibrations. The sheet is cut from the 2H crystal, as r²SCAN+rVV10 relaxes that. Its edges are the free sheet's in HSE06, each moved as spin–orbit coupling moves r²SCAN's. The code is our DFT code, but for the crystal, the spin–orbit shifts and the glass's ε∞, which are VASP's. VASP is version 6.6.1, in our patched build r9 for the channel, and its unpatched build for the permittivity. Stacks and cells of the glass are tested by their structures, with limits of our own, and those that fail are left out of the means. A stack fails if its film flew apart in the melt, if its film is polarised, if it holds a molecule of N₂, or if it partly crystallised. A cell of the glass fails for either of the last two reasons, and also counts as partly crystallised if neighbouring cations' bond-order vectors q₆ overlap by over 0.5 on average. One with a bond between two anions is also run in r²SCAN on 2×2×2 k-points, and fails unless it has a gap of at least 0.5 eV there. Any that fail several tests are counted under only one. The method's own check against measurements was made without these tests. A film counts as polarised if its ions' formal charges, such as −2 for O, add up to a dipole of over 15 e Å, or if its potential varies by over 1 eV with depth. That potential is r²SCAN's at the atoms, less the bulk glass's, averaged over each of six layers 3 Å deep, and without the part that the two surfaces share in the median of this design's films. In 1 of the 5 cells of the glass that count, the relaxation stopped with a force of over 0.1 eV/Å left. The largest is 0.19 eV/Å. In 1 of the 5 cells of the glass that count, the conduction edge passes over a different number of empty levels in the snapshot than at rest, so its shift with the vibrations is partly a change of level. The optical permittivity is from r²SCAN in VASP.", "check_against_measurements": {"summary": "This method failed its check, against 20 barriers for holes by photoemission on MoS₂ and WS₂ of one or more layers. A change of insulator was 1.31 eV off (root mean square), where 0.5 was allowed and predicting no change gives 1.28. The values were 1.0 eV off, and the worst, one each of TiO₂ and ZnO, 2.5 eV. Three changes of channel on silica were 0.95 eV off, against 0.57. Six conduction edges by internal photoemission were from 0.4 eV too low to 1.4 eV too high. These figures are from before hydrogen was tethered to the anions in the melt. The channel's gap, which the barrier for electrons subtracts, is unchecked, as are the density, the permittivity and the bonds.", "properties": {}}, "caveats": ["A stack has a gap if r²SCAN gives it over 0.3 eV at its one k-point. The others are averaged in, and the mean is unsound if they are the majority.", "By our own rule, a cell is partly crystallised if its cations' strongest Bragg peak is over half a perfect crystal's. Glassy ones have 0.15 to 0.4 of it, and some lie between.", "The hybrid's gaps of these glasses can miss those of real films by about 2 eV either way. Silica's is 9.9 eV against a measured 8.9 (Afanas'ev and Stesmans, 2000).", "The quick quench leaves defects in some films, such as molecules of water, or silicon with under four anions."], "caution": "Some of these results are doubtful; see the notes after them.", "percent_of_stacks_with_a_gap": 83.333, "channel_gap_ev": 2.088, "values": {"electron_barrier_ev": 2.913, "hole_barrier_ev": -0.198, "insulator_gap_ev": 4.803, "density_g_cm3": 6.162, "optical_permittivity": 4.426}, "standard_errors_of_sampling": {"electron_barrier_ev": 0.171, "hole_barrier_ev": 0.119, "insulator_gap_ev": 0.126, "density_g_cm3": 0.015, "optical_permittivity": 0.026}, "standard_deviation_between_stacks_ev": 0.344, "with_the_glass_edges_from": {"r2scan": {"electron_barrier_ev": 2.387, "hole_barrier_ev": -0.975}, "hse06": {"electron_barrier_ev": 2.706, "hole_barrier_ev": -0.411}, "dielectric_dependent_pbe0_at_rest": {"electron_barrier_ev": 2.99, "hole_barrier_ev": -0.127}}, "tests_of_the_structures": {"stacks": {"calculated": 15, "passed": 12, "partly_crystallised": 1, "polarised": 2}, "cells_of_the_glass": {"calculated": 6, "passed": 5, "partly_crystallised": 1}}, "estimate_for_four_sheets": {"how": "No such stack was calculated. Four free sheets' edges are placed by the potentials at their outermost sheet's atoms, in the monolayer's line-up. They are from a 6×6 k-mesh, which can widen the gap by about 0.1 eV.", "electron_barrier_ev": 2.921, "hole_barrier_ev": 0.342, "channel_gap_ev": 1.541}, "definitions": "The barrier for holes is the channel's valence edge less the insulator's, and that for electrons is the insulator's conduction edge less the channel's. By our own rule, the glass's valence edge passes over one filled level for every 20 anions, which in oxides usually puts it 0.2 to 0.7 eV under the highest, and with nitrogen can put it further. Its conduction edge passes over up to as many empty levels that are spread over fewer than ten atoms.", "notes_on_the_results": {"caveats": ["The barriers rest on the dipoles of the film's faces, which the potential and the assumed amount of hydrogen set, and the standard errors leave that out. The potential feels no long-range field, and nothing keeps a film unpolarised. So a stack's barriers are for the film's middle, between faces whose own can differ by up to 1 eV in the stacks that count. An insulator that is grown on a sheet may meet it quite differently, and its screening of the sheet's gap isn't included."]}, "run_times": ["r²SCAN and HSE06 on the channel in our DFT code, 2 runs (3 to 12 atoms): 8 to 30 s each on 16 vCPUs (AMD EPYC, Intel Xeon).", "melt, quench and vibrations of the glass with PET-MAD, 6 runs (95 atoms): 1,697 to 2,143 s each on 4 vCPUs (AMD EPYC).", "r²SCAN relaxation of the glass in our DFT code, 6 runs (95 atoms): 144 to 539 s each on 16 vCPUs (AMD EPYC, Intel Xeon).", "levels of the glass in our DFT code, once with HSE06 and twice with dielectric-dependent PBE0, 6 runs (95 atoms): 181 to 455 s each on 16 vCPUs (AMD EPYC, Intel Xeon).", "melt and quench of the film with PET-MAD, 16 runs (117 atoms): 1,217 to 2,464 s each on 4 vCPUs (AMD EPYC).", "relaxation of the sheet on the film with PET-MAD and D3, 16 runs (153 atoms): 369 to 781 s each on 4 vCPUs (AMD EPYC).", "r²SCAN+rVV10 relaxation of the stack in our DFT code, 15 runs (153 atoms): 61 to 150 s each on 16 vCPUs (AMD EPYC, Intel Xeon).", "r²SCAN+rVV10 relaxation of the stack in our DFT code, with no result as it stopped with an error, 2 runs: 111 to 113 s each on 16 vCPUs (AMD EPYC)."]}